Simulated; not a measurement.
{"formula": "Ag2CoPdF6", "space_group": "P-1", "property": "refractive index and optical absorption", "method": {"name": "r²SCAN+U by independent particles, moved to HSE06's gap, without excitons, local fields, phonons or spin–orbit coupling", "program": "dft", "known_error": "We have no test on magnets, and in our tests on 54 other crystals with direct gaps over 1.2 eV, it missed the refractive index measured below the gap by 3% on average."}, "notes": ["In a magnet one shift for all transitions is crude, and those within an ion's own shell, which colour many such crystals, are missing.", "The onsets share the error of HSE06's gap. In our tests on 44 magnetic insulators of 3d metals, HSE06 missed the measured gap, mostly an edge of absorption, by 0.7 eV on average, and was usually too wide.", "The remaining notes are on the crystal's structure and ground state.", "In our tests on five chlorides and bromides, the gap in r²SCAN with a U was up to 1.5 eV too narrow. We have tested no fluoride, whose gap may be several eV too narrow.", "r²SCAN+U can choose the wrong magnetic order, or give one to a crystal that really has none."], "caution": "The crystal's structure or ground state is in some doubt; see the notes after the results.", "values": {"refractive_index_at_long_wavelengths": 1.87, "electronic_permittivity": 3.52, "refractive_index_at_589_nm": 1.96, "refractive_index_at_589_nm_by_polarisation": {"at 11° from c": 1.91, "at 41° from a": 1.93, "at 44° from b": 2.04}, "birefringence_at_long_wavelengths": 0.085, "birefringence_at_589_nm": 0.131, "abbe_number": 11, "onset_of_direct_absorption_at_1_per_μm_eV": 2.97, "onset_above_band_gap_eV": 0.1, "onset_of_direct_absorption_at_10_per_μm_eV": 3.17, "direct_absorption_at_589_nm_per_μm": 0, "efficiency_of_an_ideal_solar_cell_0.5_μm_thick_by_direct_absorption_percent": 4.9}, "structure": {"cell": {"a": 4.713, "b": 5.476, "c": 5.884, "alpha": 64.19, "beta": 76.5, "gamma": 88.91}, "sites": [["Ag", "2i", 0.2644, 0.7221, 0.5363], ["Co", "1a", 0, 0, 0], ["Pd", "1e", 0.5, 0.5, 0], ["F", "2i", 0.1347, 0.6079, 0.1623], ["F", "2i", 0.2366, 0.1265, 0.6356], ["F", "2i", 0.3029, 0.1384, 0.1171]], "relaxed_in": "r²SCAN+U (U = 2.3 eV on Co)", "starting_structure": "a calculated one from the Alexandria database"}, "ground_state": {"method": "r²SCAN+U", "program": "dft", "energy_above_hull_meV_per_atom": 21, "magnetic_order": "antiferromagnetic", "kind_of_order_is_decided_in_this_method": false}, "notes_on_the_results": {"notes": ["Every transition is moved up by 1.42 eV, which makes the least direct gap 2.92 eV, as in HSE06. The band gap in HSE06 is 2.86 eV, and without phonons nothing is absorbed between the two.", "The transition across r²SCAN+U's least direct gap is forbidden or nearly so: its Kane energy 2|p|²/m is under 0.01 eV. No transition at that point up to 3.0 eV higher has a mean Kane energy of 1 eV.", "Some polarisation reaches 1 per μm at 2.94 eV, and at 3.06 eV all of them do, a spread of 0.11 eV. The first polarisation lies at 13° from a and the last at 20° from c, 88° apart.", "Up to 10 eV, the mean ε₂, smoothed by 0.1 eV, has 6 peaks, of which the lowest in energy and the most prominent are 1.8 at 3.6 eV, 1.7 at 5.2 eV, 2.2 at 6.8 eV and 2.9 at 8.6 eV.", "Sunlight (AM1.5G) offers 2.7 mA/cm² above the band gap of 2.86 eV, of which a film 500 nm thick on a mirror, with no reflection at its front, absorbs 2.1 by direct transitions. With only the radiative loss of a perfect absorber with that gap, a film's efficiency would be 4.9%.", "The remaining notes are on the crystal's structure and ground state.", "The magnetic order is undecided, since the lowest states are too close to rank with confidence."]}, "run_times": {"this_property": ["HSE06 single point with band energies (20 atoms, 30 k-points, bands at 6 k-points, spin-polarised): 2.0 min on 16 vCPUs (AMD EPYC).", "r²SCAN+U single point with independent-particle optics (20 atoms, 162 k-points, 193 bands, k·p interpolation between the k-points, spin-polarised): 2.7 min on 16 vCPUs (AMD EPYC).", "r²SCAN+U single point with independent-particle optics (20 atoms, 162 k-points, 1 k-point for the optics, 49 empty bands, spin-polarised): 80 s on 16 vCPUs (AMD EPYC).", "Together these used 96 vCPU-minutes."]}}